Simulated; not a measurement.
{"formula": "KU2(PO4)3", "space_group": "R-3c", "property": "magnetic ground state among collinear orders", "method": {"name": "r²SCAN+U (U = 1 eV on uranium)", "program": "dft", "known_error": "On oxides and halides of Ce and uranium we have tested it on only two measured magnets, which are too few to give its error."}, "notes": ["The moments are spins alone, and a site's is that within a sphere whose radius is about 0.4 of its atom's shortest bond.", "The values with spin–orbit coupling rest on a further run, with no atom moved and the spins started along c. All the others leave it out.", "The moments on uranium are the spins alone, without the orbital moment, which opposes the spin and is usually as large or larger. The real moments on uranium, and their order, may be quite different, or they may vanish.", "In our tests on UO₂, CeO₂ and CeF₃, the gap in r²SCAN+U was about 1 to 3 eV too narrow (against the measured gaps in Chen and Kaltsoyannis, J. Phys. Chem. C 126, 11426, 2022; Lukens et al., Chemical Science, 2023; and Itoh et al., Journal of Luminescence, 2009).", "With spin–orbit coupling a gap in r²SCAN+U is usually too narrow, so it needn't be nearer the real one than the gap without."], "caution": "Some of these results are doubtful; see the notes after them.", "values": {"magnetic_order": "ferromagnetic", "kind_of_order_is_decided_in_this_method": false, "net_moment_μB_per_formula_unit": 4.0, "magnetisation_T": 0.15, "site_moments_μB": {"U": 1.69}, "with_spin_orbit": {"sizes_of_spin_moments_μB": {"U": 1.59}, "net_spin_moment_μB_per_formula_unit": 3.79}, "without_it_on_the_same_k_points": {"sizes_of_spin_moments_μB": {"U": 1.69}, "net_spin_moment_μB_per_formula_unit": 4.0}, "list_of_orders": [{"order": "spins opposed in all of the U–U pairs at 5.00 Å, none at 5.31 Å and all at 5.40 Å", "energy_meV_per_magnetic_atom": -0.4}, {"order": "spins opposed in all of the U–U pairs at 5.00 Å, all at 5.31 Å and none at 5.40 Å", "energy_meV_per_magnetic_atom": -0.1}, {"order": "spins opposed in none of the U–U pairs at 5.00 Å, all at 5.31 Å and none at 5.40 Å", "energy_meV_per_magnetic_atom": 0.0}, {"order": "parallel spins", "energy_meV_per_magnetic_atom": 0}]}, "structure": {"cell": {"a": 9.205, "c": 24.94}, "sites": [["K", "6b", 0, 0, 0], ["U", "12c", 0, 0, 0.1497], ["P", "18e", 0.2946, 0, 0.25], ["O", "36f", 0.0203, 0.1982, 0.9086], ["O", "36f", 0.0278, 0.2137, 0.2001]], "relaxed_in": "r²SCAN+U (U = 1 eV on uranium)", "starting_structure": "a calculated one from the Materials Project"}, "ground_state": {"method": "r²SCAN+U", "program": "dft", "energy_above_hull_meV_per_atom": 0}, "notes_on_the_results": {"notes": ["By their coarse meshes of k-points, the list's energies can be several meV off.", "The lowest orders that were compared lie within 1 meV per magnetic atom of each other, so in this method the crystal would order only below about 10 K, if at all, unless other pairs of spins couple more strongly.", "The magnetic order is undecided, since the lowest states are too close to rank with confidence. One of them has opposed spins and no net moment, and the values are for another.", "No state is clearly lower than this one, of those found from 11 collinear starts. The list's distances and energies, per U, are from rougher runs with fewer k-points, on the structure relaxed from parallel spins. With the full k-points, and relaxed only where that promised a gain, the best other state lies 0.2 meV per U lower. That is so slight that parallel spins are shown by convention. The gap depends on the order: in r²SCAN+U and on the same k-points, another state, with opposed spins and no net moment, has a gap that is 0.09 eV wider. In the rougher runs, an opposed order at 0.0 meV per U has a gap in r²SCAN+U that is 0.15 eV wider than parallel spins'. The list leaves out further states, from 0.0 up.", "An order of the f orbitals strains the crystal by up to 0.6% and shifts atoms by up to 0.05 Å, which is averaged out in the structure that is given.", "The electrons with a U may settle in several states, and this is the lowest that a search found in this cell. The orbitals with a U have less symmetry than the starting structure, and the atoms were free to follow. A run that starts from free atoms' orbitals, with high parallel spins, ends instead in a metal. That lies 52 meV per atom above the lowest state that a search of the orbitals finds, with both on a starting guess that a learned potential had relaxed and DFT hadn't."]}}